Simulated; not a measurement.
{"formula": "AlAsSe3", "space_group": "C2/m", "property": "refractive index and optical absorption", "method": {"name": "r²SCAN+rVV10 by independent particles, moved to HSE06's gap, without excitons, local fields, phonons or spin–orbit coupling", "program": "dft", "known_error": "In our tests on 54 crystals with direct gaps over 1.2 eV, it missed the refractive index measured below the gap by 3% on average, while Abbe numbers were about a quarter too high, and absorption near the edge was often only half the measured."}, "notes": ["Local fields would lower the index and the absorption most for light polarised perpendicular to its chains.", "The onsets share the error of HSE06's gap. In our tests on 150 semiconductors to which it gave 1 to 4 eV, HSE06 missed the measured gap by 0.3 eV on average, and was up to about 1 eV too narrow in ionic ones.", "Coordinates of k are in the reciprocal axes of the conventional cell."], "caution": "Some of these results are doubtful; see the notes after them.", "values": {"refractive_index_at_long_wavelengths": 2.62, "electronic_permittivity": 6.84, "refractive_index_at_589_nm": 2.88, "refractive_index_at_589_nm_by_polarisation": {"along c": 2.58, "along b": 2.93, "perpendicular to the bc plane": 3.1}, "birefringence_at_long_wavelengths": 0.355, "birefringence_at_589_nm": 0.52, "abbe_number": null, "onset_of_direct_absorption_at_1_per_μm_eV": 2.06, "onset_above_band_gap_eV": 0.55, "onset_of_direct_absorption_at_10_per_μm_eV": 2.88, "direct_absorption_at_589_nm_per_μm": 1.0, "efficiency_of_an_ideal_solar_cell_0.5_μm_thick_by_direct_absorption_percent": 19.0}, "structure": {"cell": {"a": 17.169, "b": 3.52, "c": 10.096, "beta": 119.74}, "sites": [["Al", "4i", 0.1634, 0, 0.4056], ["As", "4i", 0.4473, 0, 0.2508], ["Se", "4i", 0.1409, 0, 0.9237], ["Se", "4i", 0.3017, 0, 0.3954], ["Se", "4i", 0.4249, 0, 0.7931]], "relaxed_in": "r²SCAN+rVV10", "starting_structure": "a calculated one from the Alexandria database"}, "ground_state": {"method": "r²SCAN+rVV10", "program": "dft", "energy_above_hull_meV_per_atom": 82, "magnetic_order": "none"}, "notes_on_the_results": {"notes": ["Every transition is moved up by 0.48 eV, which makes the least direct gap 1.51 eV, as in HSE06. That is also its band gap.", "The transition across r²SCAN+rVV10's least direct gap, at the zone-boundary point k = (1, 0, −0.5), is forbidden or nearly so: its Kane energy 2|p|²/m is under 0.01 eV. The first transition at that point whose mean Kane energy is 1 eV or more lies 1.41 eV higher.", "Direct absorption that is under 1 per μm, but can still matter in a thick piece, begins at the least direct gap of 1.51 eV.", "Some polarisation reaches 1 per μm at 1.71 eV, and each has done so by 2.08 eV. But they don't all reach it at once until 2.26 eV.", "Up to 9 eV, the mean ε₂, smoothed by 0.1 eV, has peaks of 10 at 5.0 eV, 9.3 at 7.0 eV and 8.8 at 8.0 eV.", "Light of 589 nm lies above the direct gap, so the index there is the real part of a complex one, which we haven't tested and which can change fast with the wavelength. The mean index rises by 0.1327 from 656 to 486 nm, for an Abbe number of 14.2, which doesn't count, since the crystal absorbs at or near those wavelengths.", "Sunlight (AM1.5G) offers 28.6 mA/cm² above the band gap of 1.51 eV, of which a film 500 nm thick on a mirror, with no reflection at its front, absorbs 17.2. With only the radiative loss of a perfect absorber with that gap, a film's efficiency would be 19.0%.", "The remaining notes are on the crystal's structure and ground state.", "At its size, the gap in r²SCAN+rVV10 is typically 20 to 40% too narrow, by our tests, and can be under half the real one."]}, "run_times": {"this_property": ["HSE06 single point with band energies (10 atoms, 81 k-points, bands at 8 k-points): 27 s on 16 vCPUs (AMD EPYC).", "r²SCAN+rVV10 single point with independent-particle optics (10 atoms, 81 k-points, 114 bands, k·p interpolation between the k-points): 58 s on 4 vCPUs (AMD EPYC).", "r²SCAN+rVV10 single point with independent-particle optics (10 atoms, 81 k-points, 1 k-point for the optics, 16 empty bands): 29 s on 4 vCPUs (AMD EPYC).", "Together these used 13 vCPU-minutes."]}}